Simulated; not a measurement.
{"formula": "AgBiS2", "space_group": "C2/c", "property": "refractive index and optical absorption", "method": {"name": "r²SCAN by independent particles, moved to HSE06's gap, without excitons, local fields, phonons or spin–orbit coupling", "program": "dft", "known_error": "In our tests on 54 crystals with direct gaps over 1.2 eV, it missed the refractive index measured below the gap by 3% on average, while Abbe numbers were about a quarter too high, and absorption near the edge was often only half the measured."}, "notes": ["If p, d or f levels of Bi form a band edge, spin–orbit coupling mixes them, which can brighten a weak or forbidden transition, though not one that parity forbids, and can shrink the spread between polarisations.", "The onsets share the error of HSE06's gap. In our tests on 56 compounds of Tl, Pb or Bi, HSE06 without spin–orbit coupling missed the measured gap by 0.5 eV on average, and was usually too wide.", "Coordinates of k are in the reciprocal axes of the conventional cell.", "The remaining notes are on the crystal's structure and ground state.", "r²SCAN puts Cu's and Ag's filled d levels too high, so such a compound's gap is typically 0.6 to 1.1 eV too narrow, and can close.", "With spin–orbit coupling a gap in r²SCAN is usually too narrow, so it needn't be nearer the real one than the gap without."], "caution": "Some of these results are doubtful; see the notes after them.", "values": {"refractive_index_at_long_wavelengths": 3.21, "electronic_permittivity": 10.3, "refractive_index_at_589_nm": 3.94, "refractive_index_at_589_nm_by_polarisation": {"at 14° from a": 3.67, "along b": 3.82, "at 24° from c": 4.29}, "birefringence_at_long_wavelengths": 0.253, "birefringence_at_589_nm": 0.624, "abbe_number": null, "onset_of_direct_absorption_at_1_per_μm_eV": 1.95, "onset_above_band_gap_eV": 0.22, "onset_of_direct_absorption_at_10_per_μm_eV": 2.39, "direct_absorption_at_589_nm_per_μm": 2.2, "efficiency_of_an_ideal_solar_cell_0.5_μm_thick_by_direct_absorption_percent": 20.4}, "structure": {"cell": {"a": 13, "b": 4.301, "c": 13.705, "beta": 99.47}, "sites": [["Ag", "4a", 0, 0, 0], ["Ag", "4e", 0, 0.5139, 0.25], ["Bi", "8f", 0.2475, 0.0273, 0.3752], ["S", "8f", 0.108, 0.3628, 0.9227], ["S", "8f", 0.1366, 0.1076, 0.1952]], "relaxed_in": "r²SCAN", "starting_structure": "a calculated one from the Alexandria database"}, "ground_state": {"method": "r²SCAN", "program": "dft", "energy_above_hull_meV_per_atom": 10, "magnetic_order": "none"}, "notes_on_the_results": {"notes": ["Every transition is moved up by 0.46 eV, which makes the least direct gap 1.89 eV, as in HSE06. The band gap in HSE06 is 1.73 eV, and without phonons nothing is absorbed between the two.", "The transition across r²SCAN's least direct gap, at a point near k = (0.84, 0, −0.18), is weak: its Kane energy 2|p|²/m is 0.78 eV, as a mean over polarisations. That is summed over the 2 transitions within about 0.03 eV of the lowest. The first transition at that point whose mean Kane energy is 1 eV or more lies 0.64 eV higher.", "Some polarisation reaches 1 per μm at 1.90 eV, and at 2.16 eV all of them do, a spread of 0.26 eV. The first polarisation lies at 23° from c and the last at 18° from a, 86° apart.", "Up to 9 eV, the mean ε₂, smoothed by 0.1 eV, has a peak of 16 at 4.0 eV.", "Light of 589 nm lies above the direct gap, so the index there is the real part of a complex one, which we haven't tested and which can change fast with the wavelength. The mean index rises by 0.5941 from 656 to 486 nm, for an Abbe number of 5.0, which doesn't count, since the crystal absorbs at or near those wavelengths.", "Sunlight (AM1.5G) offers 21.7 mA/cm² above the band gap of 1.73 eV, of which a film 500 nm thick on a mirror, with no reflection at its front, absorbs 15.6 by direct transitions. With only the radiative loss of a perfect absorber with that gap, a film's efficiency would be 20.4%.", "Spin–orbit coupling, which is left out, narrows the least direct gap by 0.36 eV, and may move the onsets by as much. The absorption at 589 nm could then be much stronger. A solar cell's efficiency could be far from this one.", "The remaining notes are on the crystal's structure and ground state.", "The crystal lies 10 meV per atom above another structure of this formula, one from our own calculations in space group P3_121."]}, "run_times": {"this_property": ["HSE06 single point with band energies (16 atoms, 54 k-points, bands at 9 k-points): 32 s on 32 vCPUs (AMD EPYC).", "r²SCAN single point with independent-particle optics (16 atoms, 48 k-points, 24-point k-mesh for the optics, 162 bands, k·p interpolation between the k-points): 82 s on 4 vCPUs (AMD EPYC).", "r²SCAN single point with independent-particle optics (16 atoms, 48 k-points, 1 k-point for the optics, 24 empty bands): 19 s on 4 vCPUs (AMD EPYC).", "Together these used 24 vCPU-minutes."]}}